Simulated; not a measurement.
{"material": "amorphous SiO₂/largely crystalline HfO₂ with an oxide layer of 75% Ra and 25% Dy", "family": "dipole layers between amorphous silica and largely crystalline hafnia", "design": {"dopant": "Ra", "codopant": "Dy", "share": 25}, "added_cations_1e14_per_cm2": {"Dy": 1.81, "Ra": 5.44}, "method": "Learned potentials made this structure. NEP89 quenched the two films, and PET-MAD relaxed them, and then, with every mass set to 25 u, melted the middle of the stack at 5000 K, held it at 3200 K for 4.5 ps, cooled it to 1400 K in 9 ps and then to 100 K, and relaxed it. r²SCAN in our DFT code at 500 eV (PAW, Γ point, dipole correction) then relaxed it for up to 12 steps, towards 0.12 eV/Å. Atoms tagged 0 stayed where the potentials put them, and those tagged 2 moved as one body. The undoped stacks' and crystalline oxides' values were calculated beforehand in our DFT code, with the same PAW files. A threshold shift is the vacuum step of a blank, which is the same stack with a layer of HfO₂, less this stack's. The learned potential is poor for open 4f shells, so it melted Y in place of Dy, and only the DFT relaxation tells the two apart. There Dy is trivalent, with its 4f electrons held in the core, so their levels are left out of the gap.", "check_against_measurements": "This method missed its check: for six elements, differences between mean shifts were 0.32 V off, where 0.25 was allowed and predicting no change gives 0.44. That supports a large change's direction, and not its size. The other quantities are unchecked. Measured with Dy alone, in other stacks: about −0.25 V from a 1 nm cap, of which an unknown share reached the interface (Van Elshocht et al., Journal of Vacuum Science and Technology B 27, 209, 2009). No measured shift was compared for Ra.", "limits": "There is no silicon channel, gate metal or fixed charge, and the layer was put at the interface by hand. The potentials have no explicit long-range electrostatics. PET-MAD's energies favour large dipoles more than r²SCAN's do, so it probably exaggerates differences between layers. The slab's free faces can set its gap. The melt's height is fixed by an assumed volume for each oxide, which the added thickness mostly repeats.", "note": "This is one small glass. Its step scatters from glass to glass by 0.6 to 1.2 V, depending on the layer, so only the mean of many is a prediction. A state's shares are as our DFT code divides it among the atoms, and another division would give other shares.", "caution": "Some of these results are doubtful; see the notes after them.", "zero_of_the_shifts": "The blank only adds HfO₂ to HfO₂, which should shift nothing, yet its vacuum step lies 0.26 ± 0.05 V from that of the stack with no layer, for an unknown cause. So the zero of these shifts is unsure by about that much, and those from the blank were mostly more negative than the measured ones.", "threshold_shift_of_all_cells_V": {"mean": -1.025, "standard_error": 0.08, "cells": 124, "mean_from_the_stack_with_no_layer": -0.768}, "r2SCAN": {"vacuum_step_hafnia_less_silica_eV": -1.768, "slab_gap_eV": 3.732, "highest_filled_state_shares": {"O": 0.92, "Si": 0.01, "Hf": 0.04, "Ra": 0.02, "Dy": 0.01}, "lowest_empty_state_shares": {"O": 0.45, "Si": 0.0, "Hf": 0.51, "Ra": 0.04, "Dy": 0.01}, "threshold_shift_V": -0.057, "largest_force_left_eV_per_angstrom": 0.114, "dopants": {"Dy": {"effective_coordination_number": 5.34, "oxygen_bond_angstrom": 2.262, "share_of_its_oxygens_on_Si": 0.42, "share_of_its_oxygens_on_Hf": 0.67}, "Ra": {"effective_coordination_number": 5.45, "oxygen_bond_angstrom": 2.772, "share_of_its_oxygens_on_Si": 0.25, "share_of_its_oxygens_on_Hf": 0.79}}, "Si_O_Si_bridges": 44, "oxygens_on_one_Si": 8, "O_O_bonds": 0}, "structure_from_the_learned_potentials": {"cell_angstrom": [10.5, 10.5, 30.0], "elements": "O Si O O O O O O Si Si O O O Si O O O Si O O Si O O O Si Si O Si Si Si Si O O O O O O Si Si O Si O Si O O O O O Si Si O O O Si O O O Si O O Si O Si O O Si Si O O O O O Hf O O O Hf O O O O O O O O O Hf O Hf O O O O O O O Hf O O O O O Hf O Hf O O O Hf O Hf Hf Hf O O O Hf O Hf Hf O O O Hf Hf O Hf O Hf O O Hf O O O Hf O Hf Hf Hf O Hf O O Ra O Ra Ra Ra O Ra O Dy O O O O O Dy O Ra", "tags": "11000011000111110101000110110001100010001001010111000100100101010110100021211122221122221212212211122111121222221212111121122122212211111212211111111111111111111", "positions_angstrom": [[0.314, 4.278, 11.873], [0.858, 1.047, 9.385], [7.84, 9.416, 5.784], [8.157, 5.403, 7.574], [1.144, 0.239, 6.031], [3.814, 4.537, 5.772], [6.957, 9.016, 10.485], [6.592, 0.951, 9.894], [5.002, 1.686, 6.307], [2.759, 5.348, 6.734], [5.724, 2.92, 5.561], [8.485, 2.831, 11.764], [4.477, 9.802, 10.09], [3.174, 10.065, 11.011], [9.133, 1.459, 14.056], [3.079, 8.525, 14.574], [7.448, 3.324, 9.082], [9.168, 4.333, 11.604], [1.737, 1.59, 8.153], [5.461, 6.571, 16.009], [8.158, 5.497, 5.946], [0.932, 2.723, 5.833], [3.029, 6.828, 6.153], [9.136, 4.87, 10.059], [8.36, 9.114, 11.319], [9.995, 9.21, 8.837], [9.604, 8.693, 10.33], [1.462, 3.225, 11.421], [6.322, 9.556, 6.35], [4.019, 7.942, 6.769], [8.679, 4.283, 8.624], [4.954, 5.55, 10.2], [8.254, 8.368, 12.723], [1.177, 5.092, 6.633], [6.14, 9.698, 7.968], [0.122, 8.522, 5.788], [1.518, 10.446, 13.446], [4.744, 5.787, 8.631], [5.435, 4.437, 6.015], [9.903, 0.354, 8.886], [2.054, 8.84, 13.399], [5.652, 0.36, 5.69], [0.051, 3.935, 6.411], [0.658, 8.068, 13.572], [9.838, 3.474, 7.806], [5.083, 2.997, 10.243], [8.956, 8.503, 7.824], [1.844, 0.028, 10.224], [2.614, 1.187, 13.374], [6.153, 2.367, 9.225], [4.578, 7.365, 8.205], [5.369, 8.294, 5.937], [9.338, 4.465, 5.457], [8.238, 1.519, 12.675], [8.583, 6.984, 5.546], [2.973, 9.179, 6.678], [0.631, 2.266, 10.414], [1.333, 9.26, 6.635], [5.412, 1.902, 7.852], [2.734, 3.954, 10.786], [9.041, 8.372, 6.202], [2.804, 8.738, 11.915], [1.845, 1.586, 6.534], [8.723, 0.178, 11.835], [5.596, 4.886, 7.578], [4.35, 4.22, 11.026], [6.021, 9.977, 9.557], [3.397, 1.702, 6.124], [3.619, 0.669, 12.163], [3.217, 5.222, 8.317], [0.969, 8.95, 8.192], [6.674, 5.241, 5.317], [6.56, 7.784, 24.257], [0.155, 4.177, 18.697], [0.016, 6.045, 24.63], [5.4, 5.226, 18.804], [3.046, 0.855, 20.086], [2.207, 5.813, 16.858], [2.458, 9.541, 24.678], [5.262, 9.533, 24.627], [2.776, 4.286, 22.854], [0.057, 4.297, 22.667], [1.437, 2.06, 20.45], [9.24, 2.552, 20.946], [2.458, 6.036, 24.671], [8.032, 0.787, 22.866], [6.558, 0.784, 24.254], [7.704, 9.538, 24.683], [4.702, 4.268, 20.351], [0.063, 0.788, 22.67], [9.275, 9.541, 20.984], [0.008, 2.548, 24.621], [2.782, 0.786, 22.862], [5.613, 0.205, 16.153], [5.313, 7.778, 22.668], [8.035, 7.791, 22.872], [8.217, 4.209, 20.424], [0.393, 3.44, 16.172], [4.268, 1.003, 18.546], [5.306, 4.283, 22.661], [2.452, 2.54, 24.672], [3.95, 9.63, 20.931], [10.455, 0.7, 20.426], [1.452, 6.798, 20.397], [0.054, 1.384, 16.83], [0.065, 7.802, 22.678], [4.014, 6.055, 21.077], [8.029, 4.292, 22.86], [3.896, 6.035, 23.144], [7.699, 2.538, 24.672], [9.147, 6.041, 23.156], [1.308, 4.29, 24.25], [7.282, 1.205, 15.436], [5.311, 0.78, 22.666], [1.489, 9.86, 20.023], [5.261, 6.029, 24.622], [9.186, 4.174, 17.168], [1.836, 2.494, 12.834], [3.217, 7.751, 20.403], [10.17, 7.732, 20.41], [5.257, 2.536, 24.619], [1.984, 1.775, 17.397], [6.772, 1.342, 13.383], [1.314, 7.791, 24.26], [1.309, 0.79, 24.255], [3.791, 7.535, 18.569], [3.898, 9.537, 23.149], [7.704, 6.034, 24.681], [9.142, 2.541, 23.147], [9.192, 5.991, 20.983], [0.014, 9.549, 24.641], [3.893, 2.537, 23.142], [3.838, 3.791, 16.808], [9.853, 0.782, 18.574], [6.514, 3.298, 20.437], [4.318, 1.744, 16.528], [4.03, 2.387, 21.025], [6.554, 4.285, 24.249], [4.267, 5.831, 17.329], [9.151, 9.541, 23.161], [2.783, 7.789, 22.865], [1.929, 3.888, 17.511], [8.592, 2.258, 16.697], [8.028, 4.808, 18.614], [7.721, 7.695, 17.18], [9.949, 7.849, 18.535], [1.775, 8.543, 17.066], [0.483, 5.523, 14.233], [5.555, 9.127, 13.856], [8.635, 5.242, 12.774], [6.406, 4.762, 14.159], [2.877, 4.232, 19.335], [1.142, 4.318, 20.636], [8.912, 5.65, 15.957], [7.892, 9.718, 15.325], [4.604, 4.397, 12.56], [0.143, 10.208, 15.916], [3.346, 1.376, 14.776], [9.647, 9.716, 13.992], [5.972, 2.689, 15.841], [6.53, 0.595, 20.262]]}, "structure_after_r2SCAN": {"cell_angstrom": [10.5, 10.5, 30.0], "elements": "O Si O O O O O O Si Si O O O Si O O O Si O O Si O O O Si Si O Si Si Si Si O O O O O O Si Si O Si O Si O O O O O Si Si O O O Si O O O Si O O Si O Si O O Si Si O O O O O Hf O O O Hf O O O O O O O O O Hf O Hf O O O O O O O Hf O O O O O Hf O Hf O O O Hf O Hf Hf Hf O O O Hf O Hf Hf O O O Hf Hf O Hf O Hf O O Hf O O O Hf O Hf Hf Hf O Hf O O Ra O Ra Ra Ra O Ra O Dy O O O O O Dy O Ra", "tags": "11000011000111110101000110110001100010001001010111000100100101010110100021211122221122221212212211122111121222221212111121122122212211111212211111111111111111111", "positions_angstrom": [[0.426, 4.388, 11.709], [0.877, 1.025, 9.394], [7.84, 9.416, 5.784], [8.157, 5.403, 7.574], [1.144, 0.239, 6.031], [3.814, 4.537, 5.772], [7.019, 9.056, 10.502], [6.659, 0.96, 9.859], [5.002, 1.686, 6.307], [2.759, 5.348, 6.734], [5.724, 2.92, 5.561], [8.582, 2.986, 11.688], [4.519, 9.86, 10.048], [3.26, 10.16, 11.016], [9.358, 1.557, 13.862], [3.321, 8.751, 14.626], [7.448, 3.324, 9.082], [9.283, 4.474, 11.539], [1.737, 1.59, 8.153], [5.682, 6.786, 15.776], [8.158, 5.497, 5.946], [0.932, 2.723, 5.833], [3.029, 6.828, 6.153], [9.147, 4.974, 9.993], [8.447, 9.22, 11.304], [9.995, 9.21, 8.837], [9.657, 8.684, 10.327], [1.514, 3.259, 11.341], [6.322, 9.556, 6.35], [4.019, 7.942, 6.769], [8.679, 4.283, 8.624], [4.986, 5.546, 10.186], [8.397, 8.576, 12.75], [1.177, 5.092, 6.633], [6.14, 9.698, 7.968], [0.122, 8.522, 5.788], [1.715, 10.603, 13.441], [4.744, 5.787, 8.631], [5.435, 4.437, 6.015], [9.903, 0.354, 8.886], [2.276, 9.015, 13.469], [5.652, 0.36, 5.69], [0.051, 3.935, 6.411], [0.904, 8.209, 13.7], [9.838, 3.474, 7.806], [5.13, 2.986, 10.26], [8.956, 8.503, 7.824], [1.893, 0.023, 10.218], [2.774, 1.374, 13.33], [6.167, 2.362, 9.22], [4.578, 7.365, 8.205], [5.369, 8.294, 5.937], [9.338, 4.465, 5.457], [8.405, 1.621, 12.528], [8.583, 6.984, 5.546], [2.973, 9.179, 6.678], [0.656, 2.245, 10.418], [1.333, 9.26, 6.635], [5.412, 1.902, 7.852], [2.793, 3.926, 10.666], [9.041, 8.372, 6.202], [2.986, 8.856, 11.974], [1.845, 1.586, 6.534], [8.846, 0.307, 11.642], [5.596, 4.886, 7.578], [4.379, 4.216, 11.011], [6.069, 9.99, 9.558], [3.397, 1.702, 6.124], [3.713, 0.848, 12.073], [3.217, 5.222, 8.317], [0.969, 8.95, 8.192], [6.674, 5.241, 5.317], [7.016, 8.2, 24.106], [0.514, 4.49, 18.616], [0.472, 6.462, 24.479], [5.818, 5.619, 18.598], [3.466, 1.299, 19.769], [2.51, 5.974, 16.676], [2.914, 9.958, 24.526], [5.719, 9.949, 24.476], [3.233, 4.702, 22.702], [0.513, 4.713, 22.516], [1.888, 2.488, 20.356], [9.68, 2.937, 20.831], [2.915, 6.452, 24.52], [8.489, 1.203, 22.715], [7.015, 1.201, 24.102], [8.161, 9.954, 24.532], [5.162, 4.688, 20.187], [0.52, 1.204, 22.519], [9.708, 9.968, 20.888], [0.465, 2.965, 24.47], [3.239, 1.203, 22.711], [5.865, 0.399, 15.901], [5.77, 8.194, 22.517], [8.491, 8.207, 22.721], [8.743, 4.614, 20.221], [0.834, 3.568, 16.113], [4.874, 1.442, 18.391], [5.762, 4.699, 22.51], [2.909, 2.957, 24.521], [4.344, 10.068, 20.726], [10.916, 1.105, 20.325], [1.848, 7.246, 20.154], [0.435, 1.58, 16.826], [0.521, 8.219, 22.526], [4.447, 6.489, 20.911], [8.485, 4.709, 22.709], [4.353, 6.452, 22.993], [8.156, 2.954, 24.521], [9.603, 6.457, 23.005], [1.765, 4.706, 24.099], [7.61, 1.33, 15.291], [5.768, 1.196, 22.514], [1.885, 10.253, 19.824], [5.718, 6.445, 24.471], [9.565, 4.331, 16.996], [1.903, 2.634, 12.797], [3.62, 8.182, 20.187], [10.562, 8.167, 20.273], [5.714, 2.952, 24.468], [2.374, 1.947, 17.622], [6.973, 1.438, 13.289], [1.771, 8.207, 24.109], [1.766, 1.206, 24.104], [4.115, 7.86, 18.356], [4.354, 9.953, 22.998], [8.161, 6.45, 24.53], [9.599, 2.958, 22.996], [9.626, 6.402, 20.846], [0.471, 9.965, 24.49], [4.349, 2.953, 22.991], [4.197, 4.024, 16.68], [10.105, 1.2, 18.566], [7.001, 3.804, 20.329], [4.716, 1.965, 16.375], [4.486, 2.787, 20.831], [7.011, 4.702, 24.098], [4.552, 6.094, 17.158], [9.607, 9.958, 23.01], [3.24, 8.205, 22.714], [2.318, 4.095, 17.425], [8.994, 2.428, 16.492], [8.431, 5.104, 18.398], [7.909, 7.686, 17.108], [10.089, 8.209, 18.466], [1.847, 8.549, 16.94], [0.857, 5.587, 14.048], [5.803, 9.124, 13.877], [8.819, 5.414, 12.704], [6.593, 4.848, 14.0], [3.314, 4.639, 19.188], [1.589, 4.729, 20.475], [9.302, 5.761, 15.79], [8.233, 9.888, 15.354], [4.589, 4.426, 12.546], [0.467, 10.467, 15.86], [3.515, 1.671, 14.711], [9.895, 9.858, 13.967], [6.384, 2.878, 15.81], [7.035, 1.117, 20.114]]}, "notes_on_the_results": {"known_limit": "Where our DFT code holds a lanthanide's 4f shell in the core, it uses pslibrary's PAW files with an added f projector. That projector was set by agreement with VASP, so a repeat in VASP isn't wholly independent. "}, "run_times": ["melt and quench of 2 cells with the learned potential PET-MAD, 64 runs (161 atoms): 2,037 to 5,938 s each on 4 vCPUs (AMD EPYC, Intel Xeon).", "r²SCAN relaxation in our DFT code, 127 runs (161 atoms): 320 to 2,757 s each on 16 vCPUs (AMD EPYC, Intel Xeon).", "HSE06 single point in our DFT code, 4 runs (161 atoms): 553 to 1,303 s each on 16 vCPUs (AMD EPYC, Intel Xeon)."]}